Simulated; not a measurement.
{"formula": "Ti4V9", "space_group": "R-3m", "property": "orbital make-up of the electronic states", "method": {"name": "r²SCAN, with Löwdin's projections of the states", "program": "our DFT code", "known_error": "In our tests on 61 crystals, our DFT code and VASP agreed within 0.05 eV on a centre and 1 point on a share nine times in ten, but another choice of orbitals often changes a share by 10 to 60% of itself, and typically moves a centre by 0.1 eV, or by 0.3 for an early metal's d and 0.7 for a metal's p."}, "notes": ["Our DFT code projects the states on free atoms' orbitals, made orthogonal by Löwdin's method, and our own script averages over energy, so counts and shares are approximate.", "A shell's centre is the mean energy of the middle 80% of its filled states, over all its element's atoms, and its marks are the means around their 10% and 90% points. Its count includes its share of the bonds, so a formally empty shell has one too.", "Energies are from the Fermi level, and states are counted down to −17 eV. A shell may have gaps between its marks, so its centre is a mean and needn't be a level. Weight in a distant band can pull a mark far out, and the centre too.", "Densities of states are of both spins, and are converged to about 5%, except beside narrow peaks and in dips. Those at the Fermi level are averaged over about 0.1 eV, so beside a steep edge they take in its tail.", "The rest of the states lies in shells that aren't named, such as most elements' outer s, or in no orbital, as between the atoms. Most metals' empty p shells aren't projected on, so their neighbours' counts and shares take in part of that weight.", "The remaining notes are on the crystal's structure and ground state.", "r²SCAN can give a metal moments that are too large, or that the real one lacks, and can choose the wrong order."], "values": {"filled_shells": {"Ti 3d": {"electrons_per_atom": 2.9, "centre_eV": -0.98, "lower_mark_eV": -2.6, "upper_mark_eV": -0.2}, "V 3d": {"electrons_per_atom": 4.0, "centre_eV": -1.21, "lower_mark_eV": -2.7, "upper_mark_eV": -0.3}}, "states_at_the_fermi_level_per_eV_per_atom": 1.55, "mean_states_per_eV_per_atom_in_ranges_from_the_fermi_level": {"−1.5 to 0 eV": 1.78, "−0.3 to 0 eV": 1.99, "0 to 0.3 eV": 1.07, "0 to 1.5 eV": 0.85}, "shares_at_the_fermi_level_percent": {"V 3d": 58, "Ti 3d": 29, "the rest": 13}, "states_at_the_fermi_level_per_eV_per_atom_of_its_element": {"Ti 3d": 1.47, "V 3d": 1.3}}, "structure": {"cell": {"a": 4.875, "c": 28.147}, "sites": [["Ti", "6c", 0, 0, 0.1668], ["Ti", "6c", 0, 0, 0.3511], ["V", "3a", 0, 0, 0], ["V", "6c", 0, 0, 0.4568], ["V", "18h", 0.1654, 0.8346, 0.7427]], "relaxed_in": "r²SCAN", "starting_structure": "a calculated one from the Open Quantum Materials Database"}, "ground_state": {"method": "r²SCAN", "program": "our DFT code", "energy_above_hull_meV_per_atom": 100, "magnetic_order": "ferrimagnetic"}, "notes_on_the_results": {"notes": ["Within 1.5 eV of the Fermi level the density of states, per eV and atom and averaged over about 0.1 eV, is highest (2.52) at −0.35 eV. It stays above half of that from −1.18 to +0.08 eV. Within 1.5 eV of the Fermi level it is lowest (0.55) at +0.80 eV."]}, "run_times": {"this_property": ["Our DFT code, r²SCAN single point with density of states (13 atoms, 9×9×9 k-mesh, 16×16×16 k-mesh for the density of states, spin-polarised): 3.6 min on 16 vCPUs (Intel Xeon)."]}}